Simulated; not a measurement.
{"material": "amorphous In₅Se₅₅Te₄₀", "family": "selector and phase-change alloys", "design": {"base": "Se", "second": "In", "second_percent": 5, "third": "Te", "third_percent": 40, "fourth": null, "fourth_percent": 0}, "nominal_atomic_percent": {"In": 5.0, "Se": 55.0, "Te": 40.0}, "method": "One cell of this glass, which learned potentials quenched from the melt and DFT then relaxed. One cell's values scatter about the glass's. The melts were cooled under a load, which was chosen to bring six trial glasses near their measured densities. So fast a quench leaves more disorder than a real glass has, and the composition may really crystallise or unmix. VASP then calculated the cells in r²SCAN+rVV10 at one k-point, without spin. A cell counts as relaxed if no force is over 0.15 eV/Å. A learned potential proposes how the ions follow a strain or a field, and directions in which it slides are pinned. That can leave one cell's modulus a fifth too high. The moduli are Voigt's averages, an upper bound. Neighbours are counted within 0.4 Å of the sum of their covalent radii but not across four-membered rings, and their means are over the atoms. The mean bond length averages each kind of bond's median. The formation energy is from the elements' crystals and molecules, whose runs had their own cutoff and k-meshes, with no correction. The electrons' responses are plain r²SCAN's. The spectrum is of independent electrons on a finer mesh, with the empty bands raised by HSE06's shift. Tauc's line is fitted where α is 100,000 to 400,000 per cm. The index is at 1550 nm, from that spectrum alone. The index leaves out the defects' absorption, below the Tauc gap or under 0.25 eV in r²SCAN. A nearly gapless cell's index can be a fifth from the others'.", "check_against_measurements": {"summary": "Against measurements on chalcogenide films and glasses, this method's mean error, and its root-mean-square error in a change, were: density 3% low and 4% (32 cases, and 1 with no value); Young's modulus 14% low and 20% (32 cases); index 7% high and 11% (18 cases); dielectric constant κ 4% high and 24% (8 cases, and 2 with no value); Tauc gap 22% low and 29% (27 cases). Over amorphous materials of all sorts, they were 1% high and 2% for 50 bond lengths, and 1% high and 13% for 53 coordination numbers. Between like materials the Tauc gap did no better than predicting no change. There were too few cases to judge dielectric constant κ. No formation energy or thermal conductivity was compared.", "properties": {"density": {"bar": "met", "least_change_taken_as_resolved": "10%"}, "Young's modulus": {"bar": "missed, with an error in a change of 20%, against a bar of 13% and 44% for predicting no change", "least_change_taken_as_resolved": "22%"}, "refractive index": {"bar": "missed, with an error in a change of 11%, against a bar of 3.5% and 22% for predicting no change", "least_change_taken_as_resolved": "13%"}, "mean bond length": {"bar": "missed, with an error in a change of 2.7% among films, against a bar of 2% and 22% for predicting no change", "least_change_taken_as_resolved": "4%"}, "mean coordination number": {"bar": "missed, with an error in a change of 13% (15% among films), against a bar of 10% and 69% for predicting no change", "least_change_taken_as_resolved": "17%"}}, "failed": {"Tauc gap, between like materials": "an error in a change of 29%, against a bar of 9% and 24% for predicting no change"}}, "atoms_in_the_cell": {"In": 4, "Se": 55, "Te": 40}, "density_g_per_cm3": 5.161, "mean_coordination": 2.242, "mean_bond_length_angstrom": 2.606, "formation_energy_ev_per_atom": 0.045, "failures": ["It gave no elastic constants. The learned potential, which proposes the ions' moves, kept sliding into other minima."], "structure_from_the_learned_potential": {"cubic_cell_side_angstrom": 14.763, "positions_angstrom": {"In": [[11.38, 0.396, 0.704], [7.512, 6.163, 8.504], [7.838, 11.181, 7.559], [2.511, 3.327, 7.438]], "Se": [[2.164, 12.608, 12.325], [14.123, 10.452, 3.197], [13.223, 13.759, 12.444], [7.305, 11.235, 10.169], [10.058, 1.005, 8.074], [4.224, 4.989, 8.522], [1.874, 8.474, 6.429], [10.331, 5.477, 5.364], [1.081, 11.32, 13.895], [13.108, 13.254, 0.932], [14.079, 10.235, 12.716], [12.751, 3.219, 2.077], [8.735, 12.962, 10.922], [5.569, 7.31, 2.725], [4.173, 0.721, 12.313], [9.472, 8.686, 13.718], [2.766, 14.117, 8.24], [9.086, 14.236, 14.33], [14.363, 7.996, 6.969], [2.882, 10.505, 3.724], [5.9, 11.013, 1.269], [7.239, 7.76, 6.479], [12.149, 14.562, 10.474], [0.709, 11.464, 6.535], [6.41, 7.34, 10.545], [1.406, 14.034, 3.323], [10.376, 11.856, 12.158], [9.778, 12.914, 7.033], [9.797, 9.354, 7.441], [11.577, 2.435, 13.896], [11.211, 6.527, 1.589], [3.8, 7.952, 13.952], [3.704, 9.813, 10.562], [11.591, 8.011, 14.517], [2.857, 1.442, 9.38], [7.282, 3.074, 13.199], [12.348, 6.46, 12.252], [0.023, 4.06, 7.545], [6.672, 1.777, 4.669], [2.714, 6.345, 5.881], [1.272, 5.335, 0.673], [6.611, 14.608, 8.466], [13.334, 5.348, 10.321], [2.79, 2.25, 5.076], [5.399, 8.943, 9.11], [9.998, 0.365, 3.048], [8.46, 10.706, 4.329], [5.38, 11.426, 6.612], [7.822, 3.704, 7.851], [7.651, 12.045, 2.591], [1.938, 6.183, 3.652], [14.388, 6.19, 4.024], [11.836, 6.051, 8.553], [2.199, 2.293, 0.715], [12.553, 13.683, 5.195]], "Te": [[2.73, 6.119, 10.29], [9.886, 7.225, 9.852], [8.81, 5.619, 1.23], [13.09, 11.146, 5.483], [4.863, 13.03, 9.434], [7.457, 8.142, 1.033], [5.175, 14.496, 14.421], [4.913, 9.93, 12.819], [0.777, 0.086, 12.331], [11.322, 11.301, 8.296], [4.419, 1.557, 1.633], [11.947, 11.05, 1.898], [0.197, 7.604, 0.572], [12.643, 2.344, 10.943], [11.603, 2.17, 6.286], [7.913, 0.648, 1.524], [1.712, 3.99, 11.606], [0.416, 11.545, 9.047], [0.79, 0.059, 0.958], [10.162, 8.991, 3.48], [0.238, 7.842, 12.548], [6.047, 4.235, 4.705], [8.305, 6.569, 4.373], [9.26, 11.349, 14.443], [9.851, 5.456, 12.04], [13.968, 1.808, 8.451], [5.539, 2.304, 8.849], [5.452, 4.857, 1.778], [4.525, 0.47, 5.466], [14.759, 0.282, 5.207], [9.947, 3.011, 4.144], [9.847, 3.162, 9.573], [14.039, 3.638, 14.576], [13.991, 8.979, 9.328], [8.477, 1.608, 11.56], [4.866, 9.518, 4.927], [14.135, 3.594, 4.188], [5.521, 6.046, 13.698], [4.633, 3.374, 12.599], [3.718, 12.187, 1.918]]}}, "structure_relaxed_by_dft": {"cubic_cell_side_angstrom": 14.716, "positions_angstrom": {"In": [[11.313, 0.414, 0.665], [7.465, 6.201, 8.466], [7.783, 11.242, 7.592], [2.269, 3.578, 7.438]], "Se": [[2.227, 12.351, 12.464], [14.207, 10.358, 3.023], [13.268, 13.7, 12.5], [7.099, 11.31, 10.133], [9.912, 0.761, 8.055], [4.246, 5.027, 8.413], [1.87, 8.53, 6.507], [10.36, 5.303, 5.433], [0.973, 11.178, 14.007], [13.074, 13.253, 1.016], [13.991, 10.08, 12.745], [12.647, 3.02, 2.025], [8.652, 12.916, 10.919], [5.624, 7.13, 2.705], [4.075, 0.579, 12.378], [9.738, 8.57, 13.757], [2.639, 14.381, 8.366], [9.072, 14.145, 14.175], [14.285, 8.103, 7.025], [2.894, 10.538, 3.847], [5.95, 10.739, 1.319], [7.254, 7.762, 6.392], [12.22, 14.48, 10.525], [0.767, 11.507, 6.629], [6.35, 7.574, 10.404], [1.55, 14.012, 3.371], [10.316, 11.651, 11.95], [9.812, 12.874, 6.922], [9.688, 9.37, 7.457], [11.385, 2.475, 13.798], [11.294, 6.362, 1.773], [3.938, 7.756, 13.795], [3.59, 9.931, 10.365], [11.812, 7.872, 14.66], [2.654, 1.787, 9.523], [7.292, 3.198, 13.151], [12.366, 6.329, 12.16], [14.427, 3.985, 7.438], [6.558, 1.776, 4.772], [2.644, 6.399, 5.824], [1.246, 5.168, 0.757], [6.427, 14.628, 8.576], [13.296, 5.347, 10.203], [2.652, 2.302, 5.201], [5.189, 8.934, 8.815], [9.849, 0.294, 2.967], [8.563, 10.669, 4.329], [5.845, 11.915, 5.978], [7.649, 3.69, 7.845], [7.79, 11.824, 2.452], [1.723, 6.21, 3.648], [14.14, 6.037, 4.096], [11.678, 5.87, 8.439], [2.282, 2.225, 0.745], [12.558, 13.587, 4.986]], "Te": [[2.769, 6.476, 9.984], [9.909, 7.168, 9.769], [9.028, 5.457, 1.14], [13.133, 11.102, 5.31], [4.62, 13.03, 9.447], [7.511, 7.866, 1.028], [5.158, 14.428, 14.435], [4.79, 9.832, 12.593], [0.999, 14.661, 12.379], [11.359, 11.255, 8.221], [4.444, 1.496, 1.84], [12.051, 10.966, 1.683], [0.431, 7.534, 0.489], [12.457, 2.33, 10.98], [11.391, 1.969, 6.262], [7.834, 0.692, 1.295], [1.791, 4.499, 11.587], [0.216, 11.691, 9.039], [0.986, 0.001, 0.951], [10.307, 8.931, 3.626], [0.426, 7.793, 12.385], [5.999, 4.239, 4.665], [8.555, 6.656, 4.377], [9.37, 11.204, 14.347], [9.884, 5.373, 12.04], [13.858, 1.719, 8.515], [5.375, 2.469, 9.144], [5.339, 4.627, 1.914], [4.49, 0.765, 6.07], [0.038, 0.239, 5.177], [9.835, 2.826, 4.108], [9.766, 3.065, 9.506], [13.891, 3.701, 14.538], [13.963, 9.019, 9.383], [7.993, 1.667, 11.325], [4.94, 9.691, 5.002], [13.983, 3.438, 4.177], [5.806, 6.058, 13.389], [4.493, 3.666, 12.533], [3.805, 11.978, 1.821]]}}, "run_times": ["melt and quench on a learned NEP in LAMMPS, and an anneal on PET-MAD-S 1.6, 6 runs (99 to 101 atoms): 825 to 1,282 s each on 4 vCPUs (AMD EPYC).", "r²SCAN+rVV10 relaxation in VASP, 6 runs (99 to 101 atoms): 1,184 to 3,235 s each on 16 vCPUs (AMD EPYC, Intel Xeon).", "r²SCAN response to a field in VASP, with no result, 3 runs: 71 to 12,292 s each on 16 vCPUs (AMD EPYC, Intel Xeon).", "r²SCAN+rVV10 elastic constants in VASP, 4 runs (99 to 101 atoms): 1,277 to 2,892 s each on 16 vCPUs (AMD EPYC).", "HSE06 levels in VASP, 4 runs (99 to 101 atoms): 234 to 328 s each on 16 vCPUs (AMD EPYC, Intel Xeon).", "r²SCAN optical spectrum in VASP, 4 runs (99 to 101 atoms): 473 to 1,149 s each on 16 vCPUs (AMD EPYC, Intel Xeon).", "r²SCAN response to a field in VASP (101 atoms): 5,065 s on 16 vCPUs (AMD EPYC).", "r²SCAN+rVV10 force constants in VASP (101 atoms): 922 s on 16 vCPUs (AMD EPYC).", "r²SCAN+rVV10 elastic constants in VASP, with no result, 2 runs: 280 to 298 s each on 16 vCPUs (AMD EPYC)."]}